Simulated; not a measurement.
{"material": "amorphous Zr₄₄Hf₂₅Ti₂₅Ta₆ oxide", "family": "amorphous high-κ oxides", "design": {"base": "Zr", "second": "Hf", "second_percent": 25, "third": "Ti", "third_percent": 25, "fourth": "Ta", "fourth_percent": 6, "nitrogen": 0}, "nominal_atomic_percent": {"Hf": 8.25, "O": 67.0, "Ta": 1.98, "Ti": 8.25, "Zr": 14.52}, "method": "One cell of this glass, which learned potentials quenched from the melt and DFT then relaxed. One cell's values scatter about the glass's. Springs kept the hot anions from pairing. So fast a quench leaves more disorder than a real glass has, and the composition may really crystallise or unmix. VASP then calculated the cells in r²SCAN+rVV10 at one k-point, without spin. A learned potential proposes how the ions follow a strain or a field, and directions in which it slides are pinned. That can leave one cell's modulus a fifth too high. The moduli are Voigt's averages, an upper bound. Neighbours are counted within 1.32 times the cation's usual distance to its three nearest anions, and their means are over the cations. The mean bond length averages each kind of bond's median. The formation energy is from the elements' crystals and molecules, with no correction. The electrons' responses are plain r²SCAN's. The spectrum is of independent electrons on a finer mesh, with the empty bands raised by HSE06's shift. Tauc's line is fitted where α is 30,000 to 200,000 per cm, and no gap is given where it ends well below the cells' lowest transitions. The index is at 633 nm, from ε∞ in a finite field, with that spectrum's dispersion.", "check_against_measurements": {"summary": "Against measurements on dense films and bulk glasses of oxides and oxynitrides, this method's mean error, and its root-mean-square error in a change, were: density 1% low and 5% (45 cases); Young's modulus 18% low and 21% (29 cases); index 1% high and 3% (34 cases); dielectric constant κ 3% low and 37% (76 cases); Tauc gap 13% low and 23% (31 cases, and 1 with no value). Over amorphous materials of all sorts, they were 1% high and 2% for 50 bond lengths, and 1% high and 13% for 53 coordination numbers. No formation energy or thermal conductivity was compared.", "properties": {"density": {"bar": "met", "least_change_taken_as_resolved": "12%"}, "Young's modulus": {"bar": "missed, with an error in a change of 21% (23% among films), against a bar of 11% and 64% for predicting no change", "least_change_taken_as_resolved": "26%"}, "refractive index": {"bar": "missed, with an error in a change of 4.1% among films, against a bar of 3.5% and 19% for predicting no change", "least_change_taken_as_resolved": "7%"}, "dielectric constant κ": {"bar": "missed, with an error in a change of 37% (45% among films), against a bar of 15% and 90% for predicting no change", "least_change_taken_as_resolved": "57%"}, "Tauc gap": {"bar": "missed, with an error in a change of 23%, against a bar of 9% and 39% for predicting no change", "least_change_taken_as_resolved": "26%"}, "mean bond length": {"bar": "missed, with an error in a change of 2.7% among films, against a bar of 2% and 22% for predicting no change", "least_change_taken_as_resolved": "4%"}, "mean coordination number": {"bar": "missed, with an error in a change of 13% (15% among films), against a bar of 10% and 69% for predicting no change", "least_change_taken_as_resolved": "17%"}}}, "known_limit": "In the comparison with measurements, five of nine films with much La or Zr had a calculated κ of 1.6 to 1.8 times the measured one, though two of LaLuO₃ had a third too little. So a rise in κ that comes from adding either may not be real.", "atoms_in_the_cell": {"Hf": 8, "O": 65, "Ta": 2, "Ti": 8, "Zr": 14}, "density_g_per_cm3": 6.387, "youngs_modulus_gpa": 153.938, "mean_coordination": 6.406, "mean_bond_length_angstrom": 2.079, "formation_energy_ev_per_atom": -3.547, "static_dielectric_constant": 23.633, "refractive_index": 2.227, "tauc_gap_ev": 4.447, "bulk_modulus_gpa": 141.976, "shear_modulus_gpa": 58.341, "electronic_dielectric_constant": 4.763, "hse06_gap_between_levels_at_gamma_ev": 4.227, "failures": [], "structure_from_the_learned_potential": {"cubic_cell_side_angstrom": 10.569, "positions_angstrom": {"Hf": [[2.715, 8.526, 7.089], [2.982, 3.275, 0.004], [0.625, 3.201, 4.818], [2.455, 1.707, 7.791], [2.442, 6.441, 1.071], [0.21, 1.313, 2.269], [0.455, 5.025, 8.292], [6.467, 5.556, 2.974]], "O": [[3.616, 5.326, 6.276], [9.212, 7.023, 0.858], [0.73, 8.841, 6.896], [1.053, 0.392, 8.406], [1.301, 10.118, 4.332], [3.71, 9.888, 3.685], [8.886, 8.551, 4.615], [4.611, 1.283, 8.112], [5.913, 9.416, 8.964], [2.516, 7.686, 5.243], [0.984, 4.504, 6.394], [9.128, 4.629, 6.993], [7.056, 1.295, 5.421], [3.294, 4.621, 1.614], [0.111, 6.758, 5.447], [5.657, 5.086, 8.07], [5.077, 3.497, 10.167], [8.274, 9.173, 8.138], [7.168, 4.515, 4.712], [9.455, 4.41, 9.799], [1.94, 6.55, 7.682], [4.611, 9.431, 0.681], [4.211, 1.936, 4.376], [10.298, 0.55, 0.367], [1.783, 10.541, 1.774], [3.382, 3.535, 8.383], [7.212, 4.552, 1.412], [3.33, 7.545, 2.567], [3.04, 9.291, 9.019], [9.675, 10.398, 5.979], [4.198, 6.677, 10.278], [6.663, 2.15, 2.933], [2.133, 4.59, 4.133], [4.96, 4.284, 3.735], [0.372, 8.173, 3.143], [7.162, 6.955, 9.384], [5.918, 0.963, 10.413], [9.147, 1.019, 8.587], [0.77, 5.602, 1.694], [4.105, 2.327, 1.644], [5.464, 3.285, 6.336], [9.865, 1.78, 4.16], [5.543, 6.749, 4.444], [7.833, 9.1, 0.406], [9.878, 4.527, 3.982], [4.576, 7.486, 7.497], [9.714, 3.011, 1.688], [7.04, 9.519, 3.168], [10.374, 8.984, 9.45], [5.95, 9.146, 5.608], [1.268, 2.579, 0.707], [2.924, 1.161, 9.98], [1.625, 8.264, 0.804], [1.803, 2.176, 3.415], [9.63, 6.545, 8.589], [2.079, 5.178, 9.844], [8.078, 1.875, 0.209], [8.345, 6.382, 3.229], [7.202, 3.146, 8.57], [1.82, 1.958, 5.949], [7.313, 6.491, 6.62], [6.145, 7.331, 1.983], [9.413, 10.349, 2.644], [0.865, 3.008, 8.608], [3.14, 10.435, 6.439]], "Ta": [[3.429, 3.323, 3.098], [4.424, 10.526, 9.705]], "Ti": [[2.809, 0.562, 4.792], [0.126, 8.671, 5.06], [5.439, 3.024, 8.257], [2.052, 8.954, 2.744], [10.036, 10.109, 7.756], [6.074, 2.527, 4.633], [8.999, 7.783, 9.751], [2.018, 5.902, 5.526]], "Zr": [[8.933, 5.788, 5.272], [5.31, 8.629, 3.689], [7.859, 5.093, 8.496], [5.587, 5.304, 5.948], [3.681, 5.714, 8.481], [6.498, 8.316, 7.244], [6.399, 2.655, 1.005], [8.425, 0.228, 4.433], [9.545, 4.993, 1.885], [10.047, 2.43, 10.083], [8.741, 8.423, 2.42], [1.356, 10.01, 10.36], [7.706, 0.147, 9.753], [5.785, 7.875, 0.104]]}}, "structure_relaxed_by_dft": {"cubic_cell_side_angstrom": 10.529, "positions_angstrom": {"Hf": [[2.722, 8.513, 7.071], [2.988, 3.242, 10.51], [0.621, 3.261, 4.774], [2.445, 1.708, 7.741], [2.454, 6.409, 1.029], [0.19, 1.288, 2.263], [0.479, 5.041, 8.202], [6.437, 5.521, 2.958]], "O": [[3.642, 5.31, 6.28], [9.21, 7.024, 0.843], [0.718, 8.892, 6.8], [1.025, 0.425, 8.337], [1.217, 10.088, 4.28], [3.616, 9.863, 3.627], [8.8, 8.067, 4.714], [4.667, 1.266, 8.119], [5.894, 9.385, 8.954], [2.662, 7.679, 5.233], [1.078, 4.49, 6.356], [9.177, 4.711, 6.949], [6.868, 1.208, 5.603], [3.322, 4.581, 1.596], [0.257, 6.734, 5.453], [5.673, 5.066, 8.084], [5.11, 3.386, 10.167], [8.229, 9.179, 8.094], [7.184, 4.627, 4.717], [9.438, 4.427, 9.799], [1.95, 6.582, 7.658], [4.559, 9.355, 0.709], [4.149, 1.88, 4.393], [10.161, 0.545, 0.365], [1.737, 10.495, 1.721], [3.417, 3.518, 8.363], [7.144, 4.444, 1.429], [3.291, 7.508, 2.557], [3.029, 9.278, 8.995], [9.416, 10.257, 5.819], [4.223, 6.622, 10.263], [6.866, 1.954, 3.12], [2.19, 4.578, 4.095], [5.035, 4.119, 3.68], [0.328, 8.121, 3.125], [7.167, 6.952, 9.346], [5.934, 0.87, 10.518], [9.122, 1.063, 8.509], [0.806, 5.543, 1.657], [4.106, 2.242, 1.657], [5.446, 3.311, 6.327], [9.79, 1.853, 4.125], [5.432, 6.672, 4.381], [7.802, 9.072, 0.444], [9.89, 4.598, 3.94], [4.574, 7.472, 7.512], [9.695, 2.979, 1.669], [7.009, 9.479, 3.256], [10.297, 9.019, 9.358], [5.748, 9.075, 5.577], [1.285, 2.528, 0.7], [2.908, 1.163, 9.907], [1.615, 8.219, 0.75], [1.786, 2.153, 3.396], [9.641, 6.555, 8.575], [2.105, 5.159, 9.793], [8.024, 1.947, 0.189], [8.313, 6.296, 3.091], [7.243, 3.145, 8.487], [1.745, 1.946, 5.915], [7.282, 6.513, 6.629], [6.173, 7.332, 1.993], [9.378, 10.256, 2.706], [0.898, 3.034, 8.568], [3.103, 10.443, 6.427]], "Ta": [[3.413, 3.296, 3.069], [4.43, 10.498, 9.698]], "Ti": [[2.696, 0.556, 4.77], [0.024, 8.622, 5.02], [5.476, 3.014, 8.281], [2.003, 8.917, 2.7], [9.927, 10.113, 7.609], [5.921, 2.422, 4.75], [8.974, 7.776, 9.714], [2.079, 5.919, 5.48]], "Zr": [[8.906, 5.942, 5.171], [5.196, 8.576, 3.669], [7.875, 5.105, 8.441], [5.615, 5.329, 5.944], [3.699, 5.698, 8.45], [6.474, 8.341, 7.198], [6.373, 2.556, 1.143], [8.206, 0.522, 4.252], [9.523, 4.975, 1.814], [10.033, 2.446, 10.026], [8.627, 8.359, 2.43], [1.32, 9.982, 10.268], [7.747, 0.175, 9.755], [5.779, 7.854, 0.107]]}}, "run_times": ["melt and quench on the learned potential PET-MAD-S 1.6 (with VASP's single points, to correct its pressure), 6 runs (97 to 100 atoms): 6,951 to 10,105 s each on 4 vCPUs (AMD EPYC).", "r²SCAN+rVV10 relaxation in VASP, 6 runs (97 to 100 atoms): 329 to 1,060 s each on 16 vCPUs (AMD EPYC).", "r²SCAN response to a field in VASP, 4 runs (97 to 100 atoms): 1,840 to 2,163 s each on 16 vCPUs (AMD EPYC).", "r²SCAN+rVV10 force constants in VASP, 4 runs (97 to 100 atoms): 557 to 1,062 s each on 16 vCPUs (AMD EPYC).", "r²SCAN+rVV10 elastic constants in VASP, 6 runs (97 to 100 atoms): 938 to 2,157 s each on 16 vCPUs (AMD EPYC, Intel Xeon).", "HSE06 levels in VASP, 4 runs (97 to 100 atoms): 136 to 306 s each on 16 vCPUs (AMD EPYC).", "r²SCAN optical spectrum in VASP, 4 runs (97 to 100 atoms): 542 to 1,339 s each on 16 vCPUs (AMD EPYC, Intel Xeon)."]}